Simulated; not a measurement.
{"formula": "NiPtCu", "space_group": "Imm2", "property": "magnetic moments under pressure", "method": {"name": "r²SCAN, from cells of slightly less and more volume with the shape and atoms relaxed, at 0 K", "program": "dft", "known_error": "In our tests of r²SCAN on three strongly magnetic metals, the net moment's fall with pressure was within 12% of the measured one in two of them, but three times too small in YFe₂, and in 29 crystals whose d ln m/d ln V was 1 or more, another meta-GGA found no magnetic order in half, and typically differed by a factor of two in the rest."}, "notes": ["The values leave out spin–orbit coupling.", "The remaining notes are on the crystal's structure and ground state.", "r²SCAN can give a metal moments that are too large, or that the real one lacks, and can choose the wrong order."], "values": {"log_moment_slope_with_log_volume": 1.6, "hydrostatic_bulk_modulus_GPa": 193}, "structure": {"cell": {"a": 2.698, "b": 3.622, "c": 7.796}, "sites": [["Ni", "2a", 0, 0, 0], ["Pt", "2a", 0, 0, 0.3334], ["Cu", "2a", 0, 0, 0.6644]], "relaxed_in": "r²SCAN", "starting_structure": "a calculated one from the Alexandria database"}, "ground_state": {"method": "r²SCAN", "program": "dft", "energy_above_hull_meV_per_atom": 54, "magnetic_order": "ferromagnetic"}, "notes_on_the_results": {"notes": ["With 2% less and more volume (steps of 0.02 in ln V), and the shape and atoms relaxed, in the same magnetic order, the pressure changes by +4.05 and −3.66 GPa, which is a bulk modulus of 193 GPa. Each 1% of volume changes a by 0.36%, b by 0.41% and c by 0.23%.", "The integral of the spin density's size, which is 0.45 μB per atom, changes by −3.31% when squeezed and by +3.09% when stretched, so d ln m/d ln V is 1.60. The net moment changes by −0.040 and +0.037 μB per formula unit."]}, "run_times": {"this_property": ["r²SCAN relaxation in a fixed cell, 8 runs (3 atoms, 6,000 k-points, spin-polarised): from 33 s (1 step) to 2.6 min (4 steps) on 16 vCPUs (Intel Xeon), summing to 10 min."]}}